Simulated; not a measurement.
{"formula": "TlReCl4", "space_group": "P-1", "property": "relaxed structure and formation energy", "method": {"name": "r²SCAN+rVV10", "program": "our DFT code"}, "notes": ["The values with spin–orbit coupling rest on a further run, with no atom moved and the spins started along c. All the others leave it out. In our tests on six compounds, our DFT code and VASP differed by 0.01 eV per atom on average in the coupling's effect on the formation energy.", "The hull is built from a list of measured and predicted phases of these elements, in the same method. Most of those were relaxed by a learned potential and then loosely by DFT, which in a few left the potential's cell as it was.", "In our tests the cohesive energies of 22 transition metals missed by 0.4 eV per atom on average, and a compound carries its elements' errors in proportion.", "Without spin–orbit coupling, which lowers free atoms of Tl, Pb, Bi and Po, the cohesive energy is too high.", "A label such as Cl1 counts that element's sites, in the structure's order.", "The formation energy is relative to hcp Tl, hcp Re and Cl₂ molecules.", "Our list of phases has no other structure of this formula, so none was compared.", "Without a U, the gap in r²SCAN+rVV10 of a compound with moments on an open d shell can be several times too narrow.", "The magnetic orders were compared without spin–orbit coupling, which is strong on Re, and can change which is lowest.", "r²SCAN+rVV10 can choose the wrong magnetic order, or give one to a crystal that really has none."], "caution": "Some of these results are doubtful; see the notes after them.", "values": {"formation_energy_eV_per_atom": -1.006, "energy_above_hull_meV_per_atom": 67, "cohesive_energy_eV_per_atom": 3.61, "band_gap_eV": 1.26, "gap_is_direct": false, "least_direct_gap_eV": 1.55, "density_g_per_cm3": 5.52, "volume_Å3_per_atom": 26.67, "magnetic_order": "antiferromagnetic", "kind_of_order_is_decided_in_this_method": true, "net_moment_μB_per_formula_unit": 0.0, "formation_energy_with_spin_orbit_eV_per_atom": -0.964, "band_gap_with_spin_orbit_eV": 1.18, "dimensions_of_bonding": 3, "is_polar": false, "nearest_neighbours_Å": {"Re–Re": 2.24, "Re–Cl": 2.32, "Tl–Cl": 3.08}, "neighbours": {"Tl": "8 Cl at 3.08 to 3.62 Å and 1 Tl at 3.49 Å", "Re": "1 Re at 2.24 Å and 5 Cl (4 at 2.32 to 2.34 and 1 at 3.35 Å) [4 more Cl at 3.55 to 3.62 Å]", "Cl1": "1 Re at 2.32 Å and 2 Tl at 3.12 and 3.14 Å", "Cl2": "3 Re (1 at 2.33, 1 at 3.35 and 1 at 3.56 Å) and 2 Tl at 3.31 and 3.62 Å", "Cl3": "1 Re at 2.33 Å and 2 Tl at 3.08 and 3.51 Å", "Cl4": "1 Re at 2.34 Å and 2 Tl at 3.08 and 3.53 Å"}, "lowest_mixture_of_other_formulas": [{"formula": "Tl2ReCl6", "space_group": "Fm-3m", "share_of_atoms": 0.75, "formation_energy_eV_per_atom": -1.159, "structure_is_from": "Alexandria"}, {"formula": "ReCl3", "space_group": "R-3m", "share_of_atoms": 0.222, "formation_energy_eV_per_atom": -0.916, "structure_is_from": "the Materials Project"}, {"formula": "Re", "share_of_atoms": 0.028}], "energy_above_that_mixture_meV_per_atom": 67}, "structure": {"cell": {"a": 6.553, "b": 7.69, "c": 7.739, "alpha": 106.97, "beta": 102.13, "gamma": 112.76}, "sites": [["Tl", "2i", 0.1749, 0.3845, 0.0494], ["Re", "2i", 0.1944, 0.0652, 0.525], ["Cl", "2i", 0.2037, 1.0765, 0.2298], ["Cl", "2i", 0.2341, 0.7666, 0.4275], ["Cl", "2i", 0.3226, 0.4204, 0.6466], ["Cl", "2i", 0.3734, 0.1171, 0.8443]], "relaxed_in": "r²SCAN+rVV10", "before_relaxation": {"source": "a calculated one from the Alexandria database", "space_group": "P-1", "cell": {"a": 7.304, "b": 8.132, "c": 8.199, "alpha": 109.47, "beta": 100.93, "gamma": 112.1}, "sites": [["Tl", "2i", 0.2398, 0.4024, 0.1697], ["Re", "2i", 0.169, 0.056, 0.511], ["Cl", "2i", 0.153, 0.9969, 0.2074], ["Cl", "2i", 0.2218, 0.782, 0.4658], ["Cl", "2i", 0.2752, 0.3887, 0.572], ["Cl", "2i", 0.3633, 0.1806, 0.8268]]}}, "notes_on_the_results": {"notes": ["DFT reaches this structure both by itself and after a learned potential has taken the relaxation's first steps. No distortion of lower symmetry was looked for, except any that an order of spins or orbitals brings, so the crystal may be unstable against one.", "The crystal's relaxation moved far from the starting structure.", "Through its 8 Cl, Tl shares faces with 1 Tl and 1 Re, edges with 2 Tl and 2 Re, and corners with 3 Re. Through its 5 Cl, Re shares a face with 1 Tl, edges with 2 Tl and 1 Re, and corners with 3 Tl.", "The band gap is indirect, from the zone-boundary point k = (0, 0.5, −0.5) to the zone-boundary point k = (0, 0, 0.5). The least direct gap lies at the zone-boundary point k = (0, 0.5, −0.5). Here k is in the reciprocal axes of the conventional cell."], "on_the_method": {"known_error": "On compounds with a large volume per atom in our tests, it missed measured formation enthalpies by 0.06 eV per atom and volumes by 1.7% on average. Its competing phases and elements may have used any of our builds. Put on one zero, their energies agreed within 0.13 meV per atom in nine of ten, but about one magnetic run in fifty ended in another state."}}, "run_times": {"relaxation_and_ground_state": ["The learned potential PET-MAD, first guess at the structure, which DFT may not use (12 atoms): 17 s on 4 vCPUs (AMD EPYC).", "Our DFT code, r²SCAN+rVV10 single point, 34 runs (spin-polarised): from 4 s (12 atoms, 48 k-points, light settings) to 38 s (24 atoms, 24 k-points, light settings) on 16 vCPUs, summing to 7.9 min.", "Our DFT code, r²SCAN+rVV10 single point (12 atoms, 48 k-points, light settings): 16 s on 4 vCPUs (Intel Xeon).", "Our DFT code, r²SCAN+rVV10 relaxation, 14 runs (12 atoms): from 11 s (36 k-points, spin-polarised, 2 steps) to 56 s (80 k-points, spin-polarised, 9 steps) on 16 vCPUs, summing to 7.2 min.", "Our DFT code, r²SCAN+rVV10 single point with band energies, 4 runs (12 atoms, spin-polarised): from 13 s (3×3×3 k-mesh, bands at 14 k-points) to 49 s (120 k-points, bands at 140 k-points) on 16 vCPUs (Intel Xeon), summing to 2.4 min.", "Our DFT code, r²SCAN+rVV10+SOC single point with band energies (12 atoms, 3×3×3 k-mesh, bands at 14 k-points): 23 s on 16 vCPUs (Intel Xeon).", "Together these used 4.8 vCPU-hours."]}}